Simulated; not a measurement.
{"formula": "V2IrN", "space_group": "R-3m", "property": "relaxed structure and formation energy", "method": {"name": "r²SCAN", "program": "dft", "known_error": "On compounds other than oxides and halides in our tests, it missed measured formation enthalpies by 0.06 eV per atom and volumes by 1.6% on average. Its competing phases and elements may have used any of our builds. Put on one zero, their energies agreed within 0.13 meV per atom in nine of ten, but about one magnetic run in fifty ended in another state."}, "notes": ["A learned potential took the relaxation's first steps, and DFT finished it. No distortion of lower symmetry was looked for, except any that an order of spins or orbitals brings, so the crystal may be unstable against one.", "The values with spin–orbit coupling rest on a further run, with no atom moved. All the others leave it out.", "The hull is built from a list of measured and predicted phases of these elements, in the same method. Most of those were relaxed by a learned potential and then loosely by DFT, which in a few left the potential's cell as it was.", "In our tests the cohesive energies of 22 transition metals missed by 0.4 eV per atom on average, and a compound carries its elements' errors in proportion.", "The states at the Fermi level are averaged over about 0.1 eV.", "The formation energy is relative to bcc V, fcc Ir and N₂ molecules.", "Our list of phases has no other structure of this formula, so none was compared."], "values": {"formation_energy_eV_per_atom": -0.916, "energy_above_hull_meV_per_atom": 64, "cohesive_energy_eV_per_atom": 6.23, "band_gap_eV": 0.0, "states_at_fermi_level_per_eV_per_atom": 0.51, "unenhanced_sommerfeld_coefficient_mJ_per_K2_per_mol_of_atoms": 1.19, "density_g_per_cm3": 11.37, "volume_Å3_per_atom": 11.25, "magnetic_order": "none", "formation_energy_with_spin_orbit_eV_per_atom": -0.917, "band_gap_with_spin_orbit_eV": 0.0, "states_at_fermi_level_with_spin_orbit_per_eV_per_atom": 0.52, "dimensions_of_bonding": 3, "is_polar": false, "nearest_neighbours_Å": {"V–N": 1.97, "V–Ir": 2.7}, "neighbours": {"V": "3 N at 1.97 Å, 3 Ir at 2.70 Å and 9 V (3 at 2.73 and 6 at 2.83 Å)", "Ir": "6 V at 2.70 Å and 6 Ir at 2.83 Å [cuboctahedron]", "N": "6 V at 1.97 Å [NV₆ octahedron]"}, "lowest_mixture_of_other_formulas": [{"formula": "VIr", "space_group": "Cmmm", "share_of_atoms": 0.5, "formation_energy_eV_per_atom": -0.605, "structure_is_from": "the Materials Project"}, {"formula": "VN", "space_group": "P-6m2", "share_of_atoms": 0.5, "formation_energy_eV_per_atom": -1.355, "structure_is_from": "the Materials Project"}], "energy_above_that_mixture_meV_per_atom": 64}, "structure": {"cell": {"a": 2.833, "c": 19.427}, "sites": [["V", "6c", 0, 0, 0.2229], ["Ir", "3a", 0, 0, 0], ["N", "3b", 0, 0, 0.5]], "relaxed_in": "r²SCAN", "before_relaxation": {"source": "a calculated one from the Alexandria database", "space_group": "R-3m", "cell": {"a": 2.854, "c": 19.567}, "sites": [["V", "6c", 0, 0, 0.2229], ["Ir", "3a", 0, 0, 0], ["N", "3b", 0, 0, 0.5]]}}, "notes_on_the_results": {"notes": ["Through its 3 N, V shares edges with 3 V, and corners with 9 V (V–N–V 92 to 180°). That count leaves out Ir.", "No lower state came from starting with parallel or opposed spins. The first, coarse run had moments, which died in the relaxation."]}, "run_times": {"relaxation_and_ground_state": ["The learned potential PET-OMat, first guess at the structure, which DFT may not use (4 atoms): 6 s on 4 vCPUs (Intel Xeon).", "r²SCAN single point, 10 runs: from 5 s (4 atoms, 784 k-points, light settings) to 26 s (8 atoms, 392 k-points, spin-polarised, light settings) on 4 vCPUs (Intel Xeon), summing to 2.1 min.", "r²SCAN relaxation, 2 runs (4 atoms, 1,024 k-points, spin-polarised, 6 steps): 14 to 22 s each on 4 vCPUs (Intel Xeon).", "r²SCAN relaxation (4 atoms, 6,125 k-points, 6 steps): 13 s on 16 vCPUs (Intel Xeon).", "r²SCAN single point with band energies (4 atoms, 968 k-points, bands at 525 k-points): 14 s on 4 vCPUs (Intel Xeon).", "r²SCAN single point with density of states (4 atoms, 3,200 k-points): 18 s on 4 vCPUs (Intel Xeon).", "r²SCAN+SOC single point with density of states (4 atoms, 3,200 k-points): 14 s on 16 vCPUs (Intel Xeon).", "Together these used 21 vCPU-minutes."]}}